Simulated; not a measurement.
{"title": "HBr splitting its H–Br bond, from starts over Zr and NH, on bare ZrN(100) (after 1 HBr)", "sort": "an anion's further protonation", "process": "chemical etching, by neutral molecules or atoms in a vacuum, with no ions, light or solvent", "equation": "*NH + HBr(g) → Br (on 1 Zr) + *NH–H", "notation": "A star marks an atom that is bound to the rest of the solid, a dot a dangling bond, and (g) one molecule or atom in the gas. A cation is written with every halogen that touches it, shared ones included, and without its other anions, so that isn't its valence.", "surface": "bare ZrN(100). The surface had already been through *Zr + *N + HBr(g) → *Zr–Br + *N–H. Each earlier step gave the lowest such product that a search found, whatever its barrier.", "molecules": ["HBr, hydrogen bromide"], "series": [{"series": "A molecule parts over two of the surface's atoms (the etchant: HBr; the proton's relay: none; the earlier steps: 1 × HBr on one anion; the atoms to which its halves are drawn: a cation and NH)", "what_changes": "the surface and its site", "here": "bare ZrN(100); Zr and NH"}, {"series": "A molecule parts over two of the surface's atoms (the etchant: HX; the proton's relay: none; the surface: bare ZrN(100); the earlier steps: 1 × HX on one N; the atoms to which its halves are drawn: Zr and NH)", "what_changes": "the halogen X", "here": "Br"}], "method": {"slab": "The slab was cut from the bulk crystal, with 4 atomic layers. The lowest 2 are held at the bulk's places. For this record DFT relaxed all but the 52 held atoms of the slab's 106 (Zr₅₂N₅₂HBr), in a periodic cell of 11.67 by 11.67 Å at 90° (1.36 nm²) that is 25 Å high.", "dft": "Plane-wave PAW DFT, with a cutoff of 510 eV (around which the plane waves fade out), a 3×3 mesh of k-points centred on Γ, Gaussian smearing of 0.2 eV and a dipole correction. Each gas is one molecule in a box, at the same cutoff. Structures were converged on r²SCAN+rVV10's own forces, to 0.03 eV/Å unless a doubt says otherwise, by our optimiser, in which a learned potential only chooses the next point. Each energy is then a single point with a search for lower electronic states, magnetic ones included. The values in rev-vdW-DF2 and RPBE are such single points on r²SCAN+rVV10's structures, and not those methods' own minima or saddles. RPBE has no dispersion term, so can put a state that dispersion binds, as it does a large adsorbed molecule, far too high.", "search": "Paths were searched with the potential PET-MAD (PET-MAD-S 1.6, learned from r²SCAN without spin), with D3(BJ) added. From 5 choices of reacting atoms it relaxed 101 poses with the bonds half made, tried to climb from 7 of them to saddles, and drove the bonds from 10 other starts, and found 4 paths, repeats included. 2 of the lowest paths were then tried in DFT. The record gives one that runs downhill from the gas if there is one, and otherwise the lowest, preferring those without side reactions. Each saddle has a negative curvature in DFT, and was followed down on both sides. A lower path, or another reaction altogether, may exist. Any barrier between the gas and the path's start wasn't searched for in DFT. Beside those counts, a second search from 26 new starts, with another learned potential, offered DFT one further path. DFT also relaxed an adsorbed form that an earlier search had met on this surface, for this step or another. That gave the adsorbed complex.", "zero_point_terms": "They are harmonic, from the vibrations of 14 atoms at and around the reacting bonds, with all the others held.", "warnings": "The optimiser's points go through the program's interface for dynamics, which can warn of a trajectory's energy whenever the search jumps to an unrelated structure. A real change of electronic state at a given structure shows against its single point, and is then listed as a doubt."}, "known_errors": ["This sort of step hasn't been checked against measurements. Where 17 saddles from the same search were set against experiments, mostly for small molecules on silicon and metals, r²SCAN+rVV10's energy from the gas was off by 0.38 eV on average (70% of their mean size), and too low in 16. In a related check of 14 measured bonds of H, O, Cl and I atoms to metals, r²SCAN+rVV10 overbound by a mean 12% (28% in the four with a halogen), where RPBE erred by 5%.", "In a random 44 steps with a whole barrier, a harder search from another seed moved that by a mean 0.04 eV (3%), and lowered no highest saddle by over 0.05 eV, but in two it found only a barrier 0.3 or 0.5 eV (5 or 48%) higher. Of eight with a partial or stray path, it lowered one by 1.05 eV (75% of those barriers' mean). Of 11 with no barrier, it gave a saddle in one. ", "Energies are electronic ones, extrapolated to no smearing, with no zero-point, thermal or entropy terms and no spin–orbit coupling. They hold for this slab and coverage, and the slab's size wasn't varied for this case.", "A surface that earlier steps prepared may not be in its lowest form. "], "reacting_bonds": {"mechanism_searched": "The molecule's Br is drawn towards Zr, but may end elsewhere. Its H goes to NH.", "site_and_mechanism": "over two bonded atoms", "bonds_to_form": ["N92–H108"], "bonds_to_break": ["Br107–H108"], "pairs_that_the_search_drew_together": ["Zr80–Br107"], "bonds_free_to_break_or_stay": ["Zr80–N92"]}, "outcome": "One saddle was found on the path. In the adsorbed complex H108 is shared between the acid's own Br107 and the surface's Br105, at 1.70 and 1.70 Å, and Br107 is also bonded to Zr79. That counts as adsorption, by a strong hydrogen bond.", "values": [{"quantity": "barrier", "definition": "The energy of the saddle less that of the adsorbed complex. The path itself starts 0.22 eV above the latter, and no barrier between those two was calculated.", "eV": {"r²SCAN+rVV10": 0.69, "rev-vdW-DF2": 0.68, "RPBE": 0.65}, "agreement": "The slab's 2 methods with dispersion span 0.01 eV, or 1% of r²SCAN+rVV10's value.", "zero_point_term_to_add_eV": {"r²SCAN+rVV10": 0.01}}, {"quantity": "saddle's energy from the gas", "definition": "The energy of the saddle less that of the reactants apart. It's negative where the saddle lies below the gas's level.", "eV": {"r²SCAN+rVV10": -0.36, "rev-vdW-DF2": -0.26, "RPBE": 0.18}, "agreement": "The slab's 2 methods with dispersion agree on the sign, and span 0.10 eV, or 28% of r²SCAN+rVV10's value. RPBE, without dispersion, has the opposite sign to r²SCAN+rVV10.", "zero_point_term_to_add_eV": {"r²SCAN+rVV10": 0.0}}, {"quantity": "reverse barrier", "definition": "The energy of the saddle less that of the path's end.", "eV": {"r²SCAN+rVV10": 2.03, "rev-vdW-DF2": 1.7, "RPBE": 2.03}, "agreement": "The slab's 2 methods with dispersion span 0.33 eV, or 16% of r²SCAN+rVV10's value.", "zero_point_term_to_add_eV": {"r²SCAN+rVV10": -0.22}}, {"quantity": "adsorption energy", "definition": "The energy of the adsorbed complex less that of the reactants apart. It's negative where the gas binds, before it reacts. Only places near the reacting sites were searched.", "eV": {"r²SCAN+rVV10": -1.05, "rev-vdW-DF2": -0.95, "RPBE": -0.46}, "agreement": "The slab's 2 methods with dispersion agree on the sign, and span 0.10 eV, or 10% of r²SCAN+rVV10's value. RPBE, without dispersion, has the same sign as r²SCAN+rVV10.", "zero_point_term_to_add_eV": {"r²SCAN+rVV10": -0.01}}, {"quantity": "reaction energy", "definition": "The energy of the path's end less that of the reactants apart. It's negative where the step releases energy. The product is the minimum in which this path ends, and may not be the lowest.", "eV": {"r²SCAN+rVV10": -2.38, "rev-vdW-DF2": -1.96, "RPBE": -1.85}, "agreement": "The slab's 2 methods with dispersion agree on the sign, and span 0.42 eV, or 18% of r²SCAN+rVV10's value. RPBE, without dispersion, has the same sign as r²SCAN+rVV10.", "zero_point_term_to_add_eV": {"r²SCAN+rVV10": 0.22}}], "rate_constants": {"about": "log₁₀ of rates in s⁻¹ over one saddle at one site, by harmonic transition-state theory. Each takes its method's energies, and r²SCAN+rVV10's quantum vibrations of the atoms that the zero-point terms cover, with those under 50 cm⁻¹ raised to that. The spread is that of the methods with dispersion. It isn't the whole error, since tunnelling, other paths, anharmonic motion and the other atoms' entropy are left out. None is given where a barrier is too low for the theory, or from a molecule that the method binds by under 3kT. They haven't been checked against measurements, and aren't rates of growth or etching.", "tables": [{"of": "From the gas over the saddle. It's for a free site and an ideal gas at 1 Torr, and holds while adsorbed molecules mostly desorb again. None is given where they would mostly fill the site.", "rates": [{"celsius": 600, "log10_per_second": {"r²SCAN+rVV10": null, "rev-vdW-DF2": 4.4, "RPBE": 1.8}}]}, {"of": "From the adsorbed complex over the saddle. The molecule can desorb instead, so this doesn't rank gases by how readily they react.", "rates": [{"celsius": 25, "log10_per_second": {"r²SCAN+rVV10": 1.0, "rev-vdW-DF2": 1.2, "RPBE": 1.8}, "spread_in_decades": 0.2}, {"celsius": 250, "log10_per_second": {"r²SCAN+rVV10": 6.2, "rev-vdW-DF2": 6.3, "RPBE": 6.7}, "spread_in_decades": 0.1}, {"celsius": 600, "log10_per_second": {"r²SCAN+rVV10": 9.0, "rev-vdW-DF2": 9.0, "RPBE": 9.2}, "spread_in_decades": 0.0}]}, {"of": "Backwards from the path's end over the saddle.", "rates": [{"celsius": 25, "log10_per_second": {"r²SCAN+rVV10": -17.7, "rev-vdW-DF2": -12.1, "RPBE": -17.8}, "spread_in_decades": 5.6}, {"celsius": 250, "log10_per_second": {"r²SCAN+rVV10": -4.4, "rev-vdW-DF2": -1.1, "RPBE": -4.4}, "spread_in_decades": 3.3}, {"celsius": 600, "log10_per_second": {"r²SCAN+rVV10": 2.8, "rev-vdW-DF2": 4.7, "RPBE": 2.8}, "spread_in_decades": 1.9}]}]}, "notes": ["RPBE's values are less sure, since the program warned of the saddle and the adsorbed complex (density in vacuum)."], "states": {"about": "All of these are r²SCAN+rVV10's, unless a key names another method. An atom's number is its place in the cell, and a bonded neighbour is any atom within about 1.3 times the sum of the covalent radii, which at a saddle can be a mere contact. Energies count from the surface before the step, with any arriving gas far away. An imaginary wavenumber is from DFT's curvature along a direction that the optimiser's model gave, so its size is a lower limit. Stiff vibrations are the harmonic ones above 1300 cm⁻¹, of the atoms around the reacting bonds alone. Where a molecule has no bound empty level, its LUMO is a state of its box. A d band's centre is taken from 10 eV below the Fermi level to 5 eV above. The dipole is the whole cell's, and is positive where its positive end is on top.", "in_order": [{"state": "the surface before the step", "is": "a minimum", "lengths_Å": {"Zr80–N92": 2.35}, "stiff_vibrations_per_cm": [3188], "bonded_neighbours_Å": {"Zr80": "N67 2.17, N94 2.21, N93 2.29, N102 2.30, N92 2.35", "N92": "H106 1.04, Zr80 2.35, Zr58 2.38, Zr79 2.39, Zr84 2.39, Zr83 2.45"}, "bader_charges_e": {"Zr80": 1.98, "N92": -1.8}, "work_function_eV": 3.01, "d_band_centres_from_the_fermi_level_eV": {"Zr80": 0.74}, "dipole_e_Å": -0.23}, {"state": "the arriving gas", "is": "a molecule of HBr", "lengths_Å": {"Br107–H108": 1.42}, "stiff_vibrations_per_cm": [2637], "bonded_neighbours_Å": {"Br107": "H108 1.42", "H108": "Br107 1.42"}, "bader_charges_e": {"Br107": -0.13, "H108": 0.13}, "homo_lumo_gap_eV": {"r²SCAN+rVV10": 6.8}}, {"state": "the adsorbed complex", "is": "a minimum off the path, the lowest that was found with the gas whole or only sharing its H, which may lie at another site", "energy_eV": -1.05, "lengths_Å": {"Br107–H108": 1.7, "Br107–Zr79": 2.87, "H108–Br105": 1.7}, "stiff_vibrations_per_cm": [3328], "bonded_neighbours_Å": {"Zr79": "N101 2.20, N66 2.24, N102 2.30, N104 2.31, N92 2.42, Br107 2.87", "Br105": "H108 1.70, Zr83 2.87", "Br107": "H108 1.70, Zr79 2.87", "H108": "Br105 1.70, Br107 1.70"}, "bader_charges_e": {"Zr79": 2.04, "Br105": -0.54, "Br107": -0.55, "H108": 0.28, "sum over the atoms from the gas": -0.26}, "work_function_eV": 2.96, "dipole_e_Å": -0.2, "other_bonds_since_the_reactants": "Zr79–Br107 and Br105–H108 formed"}, {"state": "the path's start", "is": "a minimum", "energy_eV": -0.83, "lengths_Å": {"N92–H108": 2.94, "Br107–H108": 1.62, "Zr80–Br107": 3.01, "Zr80–N92": 2.37}, "other_bonds_since_the_reactants": "Br105–H108 formed"}, {"state": "the saddle", "is": "a saddle", "energy_eV": -0.36, "lengths_Å": {"N92–H108": 1.74, "Br107–H108": 1.55, "Zr80–Br107": 2.96, "Zr80–N92": 2.36}, "angles_deg": {"Br107–H108–N92": 171, "Zr80–N92–H108": 65}, "imaginary_wavenumber_per_cm": 163, "stiff_vibrations_per_cm": [1551, 2982], "bonded_neighbours_Å": {"Zr80": "N94 2.21, N67 2.24, N93 2.30, N102 2.31, N92 2.36, H108 2.27, Br107 2.96", "N92": "H106 1.05, Zr80 2.36, Zr84 2.41, Zr79 2.41, Zr83 2.53, Zr58 2.54", "Br107": "H108 1.55, Zr80 2.96", "H108": "Br107 1.55, Zr80 2.27"}, "bader_charges_e": {"Zr80": 1.98, "N92": -1.73, "Br107": -0.36, "H108": 0.2, "sum over the atoms from the gas": -0.16}, "work_function_eV": 3.2, "dipole_e_Å": -0.39}, {"state": "the path's end", "is": "a minimum", "energy_eV": -2.38, "lengths_Å": {"N92–H108": 1.02, "Br107–H108": 3.04, "Zr80–Br107": 4.15, "Zr80–N92": 2.28}, "stiff_vibrations_per_cm": [1526, 3379, 3476], "bonded_neighbours_Å": {"Zr80": "N94 2.24, N67 2.28, N92 2.28, N93 2.28, N102 2.35", "N92": "H106 1.02, H108 1.02, Zr80 2.28, Zr79 2.28", "Br107": "Zr81 2.66", "H108": "N92 1.02"}, "bader_charges_e": {"Zr80": 1.93, "N92": -1.42, "Br107": -0.74, "H108": 0.36, "sum over the atoms from the gas": -0.38}, "work_function_eV": 3.69, "dipole_e_Å": -0.75, "other_bonds_since_the_reactants": "Zr81–Br107 formed, and Zr58–N92, Zr83–N92 and Zr84–N92 parted"}]}, "structures": {"about": "Positions in Å of the reacting groups and the atoms that hold them, with the vacuum along +z. The minima and saddles are r²SCAN+rVV10's. The slab is periodic in its plane, so two bonded atoms may be printed a cell apart.", "the path's start": "Zr58 0.45 -2.25 10.57; N67 0.01 -0.01 10.62; Zr79 -1.91 -2.71 12.77; Zr80 -0.01 0.10 12.84; Zr81 -2.70 1.80 12.78; Zr83 0.91 -4.59 12.86; Zr84 2.80 -1.78 12.77; N92 0.45 -2.23 12.88; N93 2.25 0.45 12.89; N94 -0.46 2.26 12.95; N102 -2.25 -0.45 12.89; Br105 0.78 -3.89 15.73; H106 0.47 -2.33 13.90; Br107 0.10 -0.48 15.79; H108 0.42 -2.07 15.81", "the saddle": "Zr58 0.45 -2.24 10.65; N67 0.00 0.00 10.58; Zr79 -1.88 -2.70 12.78; Zr80 -0.02 0.10 12.81; Zr81 -2.71 1.80 12.77; Zr83 0.92 -4.64 12.90; Zr84 2.78 -1.77 12.78; N92 0.44 -2.18 13.19; N93 2.26 0.46 12.89; N94 -0.46 2.26 12.90; N102 -2.26 -0.44 12.89; Br105 0.89 -4.46 15.62; H106 0.53 -2.73 14.08; Br107 0.04 -0.18 15.76; H108 0.25 -1.22 14.64", "the path's end": "Zr58 0.43 -2.25 10.60; N67 0.00 0.01 10.64; Zr79 -1.83 -2.66 12.92; Zr80 -0.04 0.02 12.91; Zr81 -2.72 1.80 12.95; Zr83 0.94 -4.62 12.94; Zr84 2.81 -1.79 12.78; N92 -0.68 -1.48 14.49; N93 2.21 0.43 12.95; N94 -0.45 2.22 12.85; N102 -2.35 -0.38 12.76; Br105 1.20 -4.14 15.55; H106 -0.03 -2.00 15.08; Br107 -2.72 1.68 15.61; H108 -1.32 -0.98 15.11"}, "run_times": ["search for the lowest product with the learned potential PET-MAD and D3(BJ) (106 atoms): 243 s on 16 vCPUs (AMD EPYC).", "r²SCAN+rVV10 relaxation, with the learned potential PET-MAD choosing the steps, 9 runs (104 to 108 atoms): 180 to 584 s each on 16 vCPUs (AMD EPYC, Intel Xeon, Intel Xeon 6975P-C).", "r²SCAN+rVV10 single point, with a search for lower electronic states, 12 runs (104 to 108 atoms): 604 to 3,275 s each on 16 vCPUs (AMD EPYC, Intel Xeon, Intel Xeon Platinum 8259CL).", "r²SCAN+rVV10 relaxation of a molecule in the DFT code, with the learned potential PET-MAD choosing the steps (2 atoms): 11 s on 8 vCPUs (AMD EPYC).", "r²SCAN+rVV10 single point of a molecule in the DFT code, with a search for lower electronic states (2 atoms): 13 s on 8 vCPUs (AMD EPYC).", "relaxations with the learned potential PET-MAD and D3(BJ) (106 atoms): 110 s on 8 vCPUs (Intel Xeon).", "search for the step's paths with the learned potential PET-MAD and D3(BJ) (108 atoms): 763 s on 16 vCPUs (AMD EPYC).", "starts for a second search with the learned potential PET-MAD and D3(BJ) (108 atoms): 186 s on 8 vCPUs (Intel Xeon).", "searches for saddles and their ends with a learned potential, and not DFT (108 atoms): 26 s on one shared H100.", "single points on a second search's paths with the learned potential PET-MAD and D3(BJ) (108 atoms): 41 s on 4 vCPUs (AMD EPYC).", "r²SCAN+rVV10 search for saddles and their ends in the DFT code, with the learned potential PET-MAD choosing the steps (108 atoms): 2,222 s on 16 vCPUs (AMD EPYC).", "rev-vdW-DF2 single point of a molecule in the DFT code, with a search for lower electronic states (2 atoms): 11 s on 8 vCPUs (AMD EPYC).", "RPBE single point of a molecule in the DFT code, with a search for lower electronic states (2 atoms): 6 s on 8 vCPUs (AMD EPYC).", "rev-vdW-DF2 single point, with a search for lower electronic states (106 atoms): 463 s on 16 vCPUs (AMD EPYC).", "RPBE single point, with a search for lower electronic states (106 atoms): 405 s on 16 vCPUs (AMD EPYC).", "rev-vdW-DF2 single points on 3 structures in the DFT code, with a search for lower electronic states (108 atoms): 2,609 s on 16 vCPUs (AMD EPYC 9755).", "RPBE single points on 3 structures in the DFT code, with a search for lower electronic states (108 atoms): 2,640 s on 16 vCPUs (AMD EPYC 9755).", "r²SCAN+rVV10 force constants by finite differences in the DFT code, 4 runs (106 to 108 atoms): 5,838 to 7,464 s each on 16 vCPUs (AMD EPYC 9755).", "r²SCAN+rVV10 force constants by finite differences in the DFT code (2 atoms): 19 s on 8 vCPUs (AMD EPYC)."]}